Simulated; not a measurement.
{"formula": "NaCuUTe3", "space_group": "Cmcm", "property": "Bader charges", "method": {"name": "r²SCAN+rVV10, with Bader's analysis of the density", "program": "our DFT code", "known_error": "In our tests on over 100 crystals, our DFT code's and VASP's mean charges of an element differed by 0.01 e in the median, and by about 0.3 e at most, in perchlorates, where our DFT code's match a calculation with all the electrons."}, "notes": ["A Bader charge is not an oxidation state: in a salt it's usually smaller, and in an alloy it also counts how the atoms share the space.", "Our own script averages the atoms' charges, and gives any maximum of the density on a bond between two like atoms of a non-metal or metalloid to those atoms.", "The values leave out spin–orbit coupling.", "The remaining notes are on the crystal's structure and ground state.", "A partly filled 5f shell has several states in r²SCAN, and a calculation can end in one that is up to 0.1 eV per atom above the lowest, with another gap and another ranking of the magnetic orders.", "The ground state's moments on uranium are the spins alone, without the orbital moments that spin–orbit coupling brings. The real moments on uranium, and their order, may be quite different, or they may vanish.", "r²SCAN+rVV10 can choose the wrong magnetic order, or give one to a crystal that really has none."], "caution": "The crystal's structure or ground state is in some doubt; see the notes after the results.", "values": {"mean_charges_e": {"Na": 0.87, "Cu": 0.12, "U": 1.75, "Te": -0.92}, "mean_basin_volumes_Å3": {"Na": 10.7, "Cu": 16.0, "U": 22.2, "Te": 41.8}}, "structure": {"cell": {"a": 4.252, "b": 14.461, "c": 11.342}, "sites": [["Na", "4c", 0, 0.2415, 0.25], ["Cu", "4c", 0, 0.5275, 0.25], ["U", "4a", 0, 0, 0], ["Te", "4c", 0, 0.9187, 0.25], ["Te", "8f", 0, 0.3589, 0.5724]], "relaxed_in": "r²SCAN+rVV10", "starting_structure": "a calculated one from the Open Quantum Materials Database"}, "ground_state": {"method": "r²SCAN+rVV10", "program": "our DFT code", "energy_above_hull_meV_per_atom": 0, "magnetic_order": "antiferromagnetic"}, "notes_on_the_results": {"notes": ["The remaining notes are on the crystal's structure and ground state.", "The ground state's band edges weren't searched for again with spin–orbit coupling, so its gap with that may be too wide.", "In r²SCAN+rVV10, a gap as narrow as this crystal's is often half the real one, or less."]}, "run_times": {"this_property": ["Our DFT code, r²SCAN+rVV10 single point with Bader charges (24 atoms, 96 k-points, spin-polarised): 17 min on 16 vCPUs (AMD EPYC)."]}}